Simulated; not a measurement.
{"material": "Tl(0001) on Nb-ended Nb₂AlC(0001) (211 MAX structure)", "family": "metal films on conducting carbides and nitrides", "design": {"metal": "Tl(0001)", "substrate": "Nb2AlC(0001):Nb"}, "interface": "Tl(0001) on Nb-ended Nb₂AlC(0001) (211 MAX structure)", "metal_structure": "hcp", "model": "A clean film on a clean face, at 0 K. It is strained to a common cell with at least six of its atoms to a layer, and never to a smaller one or a multiple of that, even where the two lattices match, so it usually meets the face at many different sites. The work of adhesion is the work to part them, or twice the metal's surface energy if that is less. The contact angle follows from it by the Young–Dupré equation.", "method": "r²SCAN+rVV10 with PAW at 450 eV, in the DFT code. The learned potential PET-MAD searched for the face's reconstruction and the film's placing, and DFT relaxed the lowest that it found, with the ceramic's lower half held and the film's outer layers rigid. There is no dipole correction. Each material's crystal and surface energy, and an insulator's band edges, were calculated once beforehand, and aren't among this design's timed runs.", "check_against_measurements": {"summary": "The work of adhesion was compared with published wetting, mostly read at second hand (Samsonov 1980, Xiao 1996, Nicholas 1998, Frage 2002, and others). Nearly all is of liquid drops, whose works were divided by 0.78, the median ratio of the liquids' measured tensions to the calculated surface energies. Only six pairs on these crystals were scored, too few for a verdict. Changes between Ag, Cu, Co and Ni on TiN were 0.89 J/m² off, against 1.68 for predicting none. The one change of substrate was 2.7 J/m² off, against a single doubtful angle for Co on ZrN, so the least change is supported only for a change of metal. On TiN and TiC, Ag, Cu, Co and Sn came out 0.5 to 1.2 J/m² too high. Pairs that reacted in the laboratory or were disputed were left out, though some are allowed here, such as Co on TiC. The angle was not scored, and the height is unchecked. Those six are all on the rock salt structure. Two that were found later, Cu on Mo₂C and Ag on Ti₂SnC, were missed by 0.1 and 0.2 J/m². The second was calculated to wet fully, so its value is just twice silver's surface energy. The other structures are unchecked, as are films of Sb, Bi and compounds.", "properties": {"work of adhesion": {"bar": "missed, with an error in a change of 1.30 J/m² where at most 0.45 was allowed, on 4 independent changes where 8 were needed", "least_change_taken_as_resolved": "1.5 J/m²"}}}, "warnings": ["This face's ending names its highest atoms, or an ionic crystal's highest cation, which needn't make up its whole outer plane."], "work_of_adhesion_J_per_m2": 0.94, "work_to_part_J_per_m2": 2.44, "work_to_part_before_sides_relax_J_per_m2": 2.67, "work_to_part_by_PET_MAD_J_per_m2": 2.09, "given_back_as_sides_relax_J_per_m2": {"film": 0.21, "ceramic": 0.02}, "contact_angle_degrees": 0, "metal_surface_energy_J_per_m2": 0.47, "ceramic_surface_energy_mean_of_both_faces_J_per_m2": 2.66, "first_layer_above_highest_ceramic_atom_angstrom": 2.51, "first_layer_to_nearest_ceramic_atom": {"Tl–Nb": {"least_angstrom": 2.83, "mean_angstrom": 2.9, "film_atoms": 7, "film_atoms_near_the_least": 7, "near_means_within_angstrom": 0.35}, "Tl–C": {"least_angstrom": 3.73, "mean_angstrom": 3.88, "film_atoms": 7, "film_atoms_near_the_least": 7, "near_means_within_angstrom": 0.35}, "Tl–Al": {"least_angstrom": 7.34, "mean_angstrom": 7.36, "film_atoms": 7, "film_atoms_near_the_least": 7, "near_means_within_angstrom": 0.35}}, "in_the_top_angstrom_of_a_cell_of_the_bare_face": "1 Nb", "area_angstrom2": 74.9, "film_principal_strains": [0.0071, 0.0071], "angle_as_laid_between_film_shortest_in_plane_bond_and_face_shortest_repeat_degrees": 19.1, "k_mesh": [3, 3, 1], "crystals": ["Nb₂AlC is indexed in P63/mmc, with a = 3.099 Å, c = 13.924 Å, as DFT relaxed it. It started from the Materials Project's entry mp-996162, which PET-MAD relaxed first."], "structure_relaxed_by_PET_MAD": {"cell_angstrom": [[9.297, 0.0, 0.0], [4.648, 8.051, 0.0], [0.0, 0.0, 33.631]], "elements": ["Nb", "Nb", "Nb", "Nb", "Nb", "Nb", "Nb", "Nb", "Nb", "C", "C", "C", "C", "C", "C", "C", "C", "C", "Nb", "Nb", "Nb", "Nb", "Nb", "Nb", "Nb", "Nb", "Nb", "Al", "Al", "Al", "Al", "Al", "Al", "Al", "Al", "Al", "Nb", "Nb", "Nb", "Nb", "Nb", "Nb", "Nb", "Nb", "Nb", "C", "C", "C", "C", "C", "C", "C", "C", "C", "Nb", "Nb", "Nb", "Nb", "Nb", "Nb", "Nb", "Nb", "Nb", "Al", "Al", "Al", "Al", "Al", "Al", "Al", "Al", "Al", "Tl", "Tl", "Tl", "Tl", "Tl", "Tl", "Tl", "Tl", "Tl", "Tl", "Tl", "Tl", "Tl", "Tl", "Tl", "Tl", "Tl", "Tl", "Tl", "Tl", "Tl", "Tl", "Tl", "Tl", "Tl", "Tl", "Tl", "Tl"], "positions_angstrom": [[4.621, 6.228, 17.162], [1.571, 0.862, 17.193], [3.072, 3.567, 17.19], [7.732, 6.259, 17.199], [4.662, 0.914, 17.196], [6.192, 3.561, 17.194], [10.829, 6.289, 17.176], [7.784, 0.893, 17.16], [9.312, 3.58, 17.194], [4.669, 8.03, 15.963], [1.545, 2.659, 15.955], [3.068, 5.354, 15.957], [7.766, 8.048, 15.956], [4.635, 2.688, 15.948], [6.19, 5.355, 15.971], [10.854, 8.072, 15.96], [7.756, 2.688, 15.971], [9.291, 5.373, 15.974], [6.208, 7.146, 14.705], [3.099, 1.783, 14.705], [4.642, 4.469, 14.705], [9.301, 7.158, 14.708], [6.202, 1.798, 14.706], [7.748, 4.471, 14.712], [12.396, 7.154, 14.704], [9.302, 1.782, 14.705], [10.834, 4.466, 14.706], [4.648, 6.262, 12.449], [1.549, 0.891, 12.449], [3.093, 3.577, 12.449], [7.749, 6.26, 12.449], [4.648, 0.895, 12.449], [6.197, 3.582, 12.449], [10.843, 6.26, 12.449], [7.745, 0.894, 12.449], [9.291, 3.577, 12.449], [6.198, 7.157, 10.206], [3.099, 1.789, 10.206], [4.648, 4.473, 10.206], [9.297, 7.157, 10.206], [6.198, 1.789, 10.206], [7.747, 4.473, 10.206], [12.396, 7.157, 10.206], [9.297, 1.789, 10.206], [10.846, 4.473, 10.206], [0.001, 0.0, 8.96], [1.551, 2.684, 8.96], [3.1, 5.368, 8.96], [3.1, 0.0, 8.96], [4.65, 2.684, 8.96], [6.199, 5.368, 8.96], [6.199, 0.0, 8.96], [7.748, 2.684, 8.96], [9.298, 5.368, 8.96], [4.651, 6.263, 7.708], [1.552, 0.896, 7.708], [3.102, 3.58, 7.708], [7.75, 6.263, 7.708], [4.651, 0.896, 7.708], [6.2, 3.58, 7.708], [10.849, 6.263, 7.708], [7.75, 0.896, 7.708], [9.3, 3.58, 7.708], [6.198, 7.157, 5.5], [3.099, 1.789, 5.5], [4.649, 4.473, 5.5], [9.297, 7.157, 5.5], [6.198, 1.789, 5.5], [7.748, 4.473, 5.5], [12.396, 7.157, 5.5], [9.297, 1.789, 5.5], [10.847, 4.473, 5.5], [11.305, 5.278, 19.823], [14.586, 6.892, 19.86], [14.877, 10.203, 19.758], [17.776, 7.684, 19.767], [13.835, 3.192, 19.752], [20.814, 8.827, 19.851], [17.055, 4.37, 19.708], [9.518, 4.567, 22.465], [12.882, 5.794, 22.576], [13.49, 9.206, 22.546], [16.236, 6.886, 22.58], [16.814, 10.359, 22.428], [19.444, 8.045, 22.616], [15.516, 3.458, 22.479], [10.709, 6.412, 25.373], [14.029, 7.562, 25.373], [14.693, 11.013, 25.373], [17.35, 8.713, 25.373], [13.365, 4.112, 25.373], [20.67, 9.863, 25.373], [16.686, 5.262, 25.373], [9.381, 4.879, 28.131], [12.701, 6.029, 28.131], [13.365, 9.479, 28.131], [16.021, 7.179, 28.131], [16.686, 10.63, 28.131], [19.342, 8.329, 28.131], [15.357, 3.728, 28.131]]}, "structure_relaxed_by_DFT": {"cell_angstrom": [[9.297, 0.0, 0.0], [4.648, 8.051, 0.0], [0.0, 0.0, 33.631]], "elements": ["Nb", "Nb", "Nb", "Nb", "Nb", "Nb", "Nb", "Nb", "Nb", "C", "C", "C", "C", "C", "C", "C", "C", "C", "Nb", "Nb", "Nb", "Nb", "Nb", "Nb", "Nb", "Nb", "Nb", "Al", "Al", "Al", "Al", "Al", "Al", "Al", "Al", "Al", "Nb", "Nb", "Nb", "Nb", "Nb", "Nb", "Nb", "Nb", "Nb", "C", "C", "C", "C", "C", "C", "C", "C", "C", "Nb", "Nb", "Nb", "Nb", "Nb", "Nb", "Nb", "Nb", "Nb", "Al", "Al", "Al", "Al", "Al", "Al", "Al", "Al", "Al", "Tl", "Tl", "Tl", "Tl", "Tl", "Tl", "Tl", "Tl", "Tl", "Tl", "Tl", "Tl", "Tl", "Tl", "Tl", "Tl", "Tl", "Tl", "Tl", "Tl", "Tl", "Tl", "Tl", "Tl", "Tl", "Tl", "Tl", "Tl"], "positions_angstrom": [[4.602, 6.241, 17.122], [1.575, 0.844, 17.112], [3.108, 3.539, 17.142], [7.728, 6.23, 17.14], [4.662, 0.891, 17.134], [6.176, 3.57, 17.137], [10.848, 6.27, 17.14], [7.762, 0.927, 17.115], [9.324, 3.555, 17.139], [4.646, 8.038, 15.936], [1.563, 2.651, 15.929], [3.075, 5.339, 15.925], [7.77, 8.02, 15.924], [4.649, 2.668, 15.902], [6.175, 5.355, 15.932], [10.859, 8.056, 15.932], [7.75, 2.703, 15.924], [9.299, 5.354, 15.95], [6.198, 7.137, 14.674], [3.103, 1.768, 14.671], [4.639, 4.462, 14.673], [9.302, 7.14, 14.68], [6.204, 1.785, 14.671], [7.748, 4.467, 14.68], [12.392, 7.147, 14.673], [9.302, 1.78, 14.672], [10.843, 4.459, 14.68], [4.648, 6.257, 12.432], [1.547, 0.888, 12.432], [3.094, 3.569, 12.432], [7.751, 6.263, 12.433], [4.656, 0.887, 12.433], [6.197, 3.578, 12.433], [10.85, 6.25, 12.433], [7.75, 0.888, 12.432], [9.29, 3.574, 12.433], [6.198, 7.157, 10.206], [3.099, 1.789, 10.206], [4.648, 4.473, 10.206], [9.297, 7.157, 10.206], [6.198, 1.789, 10.206], [7.747, 4.473, 10.206], [12.396, 7.157, 10.206], [9.297, 1.789, 10.206], [10.846, 4.473, 10.206], [0.001, 0.0, 8.96], [1.551, 2.684, 8.96], [3.1, 5.368, 8.96], [3.1, 0.0, 8.96], [4.65, 2.684, 8.96], [6.199, 5.368, 8.96], [6.199, 0.0, 8.96], [7.748, 2.684, 8.96], [9.298, 5.368, 8.96], [4.651, 6.263, 7.708], [1.552, 0.896, 7.708], [3.102, 3.58, 7.708], [7.75, 6.263, 7.708], [4.651, 0.896, 7.708], [6.2, 3.58, 7.708], [10.849, 6.263, 7.708], [7.75, 0.896, 7.708], [9.3, 3.58, 7.708], [6.198, 7.157, 5.5], [3.099, 1.789, 5.5], [4.649, 4.473, 5.5], [9.297, 7.157, 5.5], [6.198, 1.789, 5.5], [7.748, 4.473, 5.5], [12.396, 7.157, 5.5], [9.297, 1.789, 5.5], [10.847, 4.473, 5.5], [11.392, 4.789, 19.63], [15.103, 6.397, 19.685], [14.862, 9.847, 19.691], [18.17, 7.259, 19.614], [13.981, 2.591, 19.636], [21.317, 7.89, 19.71], [17.127, 3.874, 19.622], [9.334, 5.21, 22.218], [12.705, 6.299, 22.281], [13.21, 9.798, 22.318], [16.006, 7.59, 22.311], [16.652, 10.99, 22.226], [19.241, 8.69, 22.222], [15.303, 4.056, 22.222], [10.657, 6.707, 24.905], [13.978, 7.857, 24.905], [14.642, 11.308, 24.905], [17.298, 9.007, 24.905], [13.313, 4.407, 24.905], [20.618, 10.158, 24.905], [16.634, 5.557, 24.905], [9.329, 5.173, 27.663], [12.649, 6.324, 27.663], [13.313, 9.774, 27.663], [15.97, 7.474, 27.663], [16.634, 10.924, 27.663], [19.29, 8.624, 27.663], [15.306, 4.023, 27.663]]}, "work_of_adhesion_is_capped": "The calculated work to part is larger than the metal's own work of cohesion, so the work of adhesion is the latter. The work to part is the interface's, and a margin of under about 0.1 J/m² doesn't settle which would break first.", "notes_on_the_results": {"warnings": ["Relaxed from where they part, the two sides would give 2.57 J/m². The work to part is less, since a side lies lower when it's relaxed as it was first made."]}, "run_times": ["search of a film's placings with PET-MAD (100 atoms): 42 s on 16 vCPUs (AMD EPYC).", "r²SCAN+rVV10 relaxation of a slab, 5 runs (28 to 100 atoms): 25 to 531 s each on 16 vCPUs (AMD EPYC)."]}